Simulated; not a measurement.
{"property": "core-level binding energies and their shifts (XPS)", "surface": "hydroxylated β-Ga₂O₃(010), with 5.8 terminal OH and 5.8 bridging OH per nm²", "species": "What this step leaves on the surface.", "step": "First ligand exchange, on hydroxylated β-Ga₂O₃(010), with 5.8 terminal OH and 5.8 bridging OH per nm²: Zr(NMe₂)₄ binds at O–H and loses NMe₂ as HNMe₂", "equation": "O–H* + Zr(NMe₂)₄ → O–Zr(NMe₂)₃* + HNMe₂", "notation": "A star marks what is bound to the surface. NMe₂ is dimethylamido.", "molecules": ["Zr(NMe₂)₄, tetrakis(dimethylamido)zirconium (TDMAZ)", "HNMe₂, dimethylamine"], "structure_from": "r²SCAN+rVV10 in our DFT code relaxed it, after a search with a learned potential. In that functional the step's energy is -2.47 eV, where a negative one is downhill. That doesn't show that the step occurs, and the product may have lower forms.", "series": ["Core levels after a step on several surfaces: Zr(NMe₂)₄ binds at X–H and loses NMe₂ as HNMe₂, changing the surface", "Core levels after a step on hydroxylated β-Ga₂O₃(010), with 5.8 terminal OH and 5.8 bridging OH per nm²: M(NMe₂)₄ binds at O–H and loses NMe₂ as HNMe₂, changing the central atom M", "Core levels after a step on hydroxylated β-Ga₂O₃(010), with 5.8 terminal OH and 5.8 bridging OH per nm²: ZrL₄ binds at O–H and loses L as HL, changing the ligand L", "Core levels after a step on hydroxylated β-Ga₂O₃(010), with 5.8 terminal OH and 5.8 bridging OH per nm²: a precursor of Zr binds at O–H and loses NMe₂ as HNMe₂, changing the rest of the precursor"], "slab": "The slab was cut from the bulk crystal, with 6 planes, of which the lowest 2 are held. Water was split on it, at places that were sought with the learned potential PET-MAD and ranked in r²SCAN+rVV10. Its back has the same ending, which is held too. Here its cell has 88 O, 48 Ga, 49 H, Zr, 6 C and 3 N in all, on 1.37 nm², which makes 0.73 of the added species per nm². The clean face is metastable, as a rearranged form of a slab of 168 atoms lies about 0.9 eV lower in r²SCAN+rVV10.", "definition": "A binding energy is the energy that takes one electron out of that atom's core shell, with the other electrons relaxed and the nuclei held, as in the main line of an X-ray photoelectron spectrum (XPS). It counts from the clean face's vacuum level, with the substrate's own lines held where they are on the clean face, as spectra are aligned in practice. A measured spectrum counts from the sample's Fermi level, and so lies several eV lower, so it's the distances between the lines here, the substrate's included, that compare with one. A shift is this line less the other, so that a positive one is a higher binding energy. Its initial-state part is the change in the depth of the shell's Kohn–Sham level without a hole, and its final-state part is the rest, which is negative where the hole is better screened. Satellites, multiplets and vibrations are left out.", "method": "Plane-wave PAW DFT in VASP 6.6.1, in r²SCAN, HSE06 and PBEsol, all on that one structure, with a cutoff of 450 eV, real-space projectors, Gaussian smearing of 0.05 eV, the Γ point, and the Coulomb kernel cut off across the vacuum. The PAW files are O, Ga_d, H, Zr_sv, C and N_GW. Each energy is the difference of two self-consistent total energies, with and without the hole (ΔSCF). The hole is spherical and has no spin, and the rest of the core is frozen. The runs have no spin. The electron leaves the slab. Our own classical correction turns the thin slab, with a hole in every cell, into a thick solid with one hole. It treats the hole as a charge in a layered dielectric (after Komsa and Pasquarello, Phys. Rev. Lett. 110, 095505, 2013), whose permittivity is the slab's own answer to a field in r²SCAN. With a hole the bands' fillings are held, with few or no empty bands, so VASP's warnings of too few bands and of their order are expected. The energy is minimised until a step gains under 3 meV, or for at most 16 steps (twice, if those still gain over 30), in PBEsol from the ground state's orbitals, and then in each other functional from the last one's. That aims at the state which grows out of the ground state, though where the hole pulls an empty level down, electrons can drift into it. Charges are Bader's, from critic2, and count the hole's own. They're only a rough guide to a shift, since a hole makes its atom's basin swell, and the border between two atoms of one element moves easily. So a species' gain of Bader electrons overstates what the hole draws from the slab, most of all where its atom is bonded to the surface. A bond here is a distance within about 0.4 Å of the sum of two covalent radii.", "scale": "The calculation gives only differences, so each functional is made to match one measured line of each element, which no shift depends on: Zr 3d5/2 at 178.8 eV from the Fermi level in zirconium (as given by the X-Ray Data Booklet), with HSE06 made to match r²SCAN on ZrCl4 gas instead; N 1s at 405.52 eV in NH3 gas (as given by Jana and Herbert, 2023); C 1s at 290.84 eV in CH4 gas (as given by Wang and Chong, 2025); O 1s at 539.9 eV in H2O gas (as given by Ozaki et al., 2016); Ga 2p3/2 at 1116.4 eV from the Fermi level in gallium (as given by the X-Ray Data Booklet), with HSE06 made to match r²SCAN on GaMe3 gas instead. ", "known_errors": "Our lab check was on OH, water and small molecules on oxides, half of them on TiO₂. r²SCAN missed 14 measured shifts between two lines of one element in one sample by 0.30 eV on average, or 11% of their mean size (HSE06 by 0.31 eV and PBEsol by 0.29 eV), and by 1.1 at most, and had the right sign in 14 of the 14 of 0.2 eV or more. It missed 4 distances between lines of unlike elements by 0.34 eV on average, or 0.16% (HSE06 by 0.26 eV and PBEsol by 0.53 eV), and by 0.5 at most. That met our own marks. It had no case like this one, with such a species on this sort of substrate, so these values' errors may be larger. A transition metal's own line in a compound is less sure: r²SCAN missed 6 measured shifts of Ti, Cr, Fe and Co between gases by 0.45 eV on average, or 18% (HSE06 by 0.30 eV). The scale of Zr and Ga is set in a metallic crystal, and carries over to other materials less well. On such scales r²SCAN's binding energies of gases were off from measurements by -0.1 to +0.1 eV for Sn, -1.2 to -0.3 eV for Ti, -1.1 to -0.3 eV for Cr, +0.3 to +0.4 eV for Fe and +0.2 to +0.9 eV for Co (at most 0.3%), and no other element was tested. A distance between such a line and another element's has that error too, and shifts between like compounds should be surer. On the molecules by which we chose the PAW files, r²SCAN's shifts differed on average from those of all-electron PySCF, whose whole core relaxes, by 0.05 eV for Zr (2%; 4 molecules; 0.05 eV in the final-state part alone), 0.04 eV for N (1%; 8 molecules; 0.02 eV in the final-state part alone), 0.05 eV for C (1%; 10 molecules; 0.03 eV in the final-state part alone), 0.03 eV for O (2%; 8 molecules; 0.05 eV in the final-state part alone) and 0.04 eV for Ga (2%; 4 molecules; 0.29 eV in the final-state part alone). In tests on a few insulators and semiconductors, a line moved by 0.03 eV on average and 0.16 at most with the holes twice as far apart, at the same coverage (21 holes, in PBEsol); by 0.03 eV on average and 0.10 at most with a thicker slab (9 holes, in PBEsol); by 0.01 eV on average and 0.08 at most with a finer k-mesh (15 holes, in PBEsol); by 0.03 eV on average and 0.13 at most with a cutoff of 600 eV and exact projectors (9 holes, in r²SCAN). Between our thin slabs of one compound, the distance of the substrate's own lines from each other varies by up to about 0.4 eV (0.7 in SrTiO₃). No shift of a surface species from a free molecule was checked against measurements, and such a one also has the error of the face's vacuum level. The lines are for this coverage, and include the field of the species in the other cells. In three PBEsol tests outside metals, a quarter of the coverage moved a line by 0.14 to 0.37 eV, or 14 to 27% of the species' change to the vacuum level. A line also depends on its structure: bonds 0.02 Å shorter moved one molecule's Hf 4f by 0.22 eV.", "doubts_on_the_structure": ["Each line's atom is described by its bonds in the structure that was used."], "substrate": {"about": "Its own lines are of a hole on one atom near the clean slab's middle, which is only 6 Å under its outermost atoms, moved by their initial-state shifts to the mean of that element's atoms there.", "binding_energy_eV": {"Ga 2p3/2": {"r²SCAN": 1122.49, "HSE06": 1122.66, "PBEsol": 1122.23}, "O 1s": {"r²SCAN": 535.74, "HSE06": 535.76, "PBEsol": 535.77}}, "standard_deviation_of_those_atoms'_levels_in_r²SCAN_eV": {"Ga": 0.1, "O": 0.19}, "electronic_permittivity_in_the_slab's_middle_in_r²SCAN": 3.8, "change_of_the_vacuum_level_from_the_clean_face's_in_r²SCAN_eV": -0.07}, "lines": [{"line": "Zr 3d5/2", "atom": "Zr1", "which_is": "Zr in C6H18N3Zr, bonded to 3 N, and to 4 O of the surface", "atoms_like_it_with_itself": 1, "bond_lengths_ang": {"N": [2.07, 2.1, 2.39], "surface O": [2.17, 2.18, 2.25, 2.63]}, "height_over_the_clean_face's_outermost_heavy_atom_ang": 0.2, "binding_energy_eV": {"r²SCAN": 185.66, "HSE06": 185.69, "PBEsol": 185.27}, "shifts": [{"from": "free Zr(NMe2)4's Zr bonded to 4 N", "eV": {"r²SCAN": 0.44, "HSE06": 0.47, "PBEsol": 0.34}, "initial-state_part_in_r²SCAN_eV": 1.23, "final-state_part_in_r²SCAN_eV": -0.79}], "in_r²SCAN": {"bader_charge_without_and_with_the_hole_e": [2.51, 2.46], "species'_gain_of_bader_electrons_with_the_hole": 0.34, "correction_for_the_hole's_images_already_included_eV": 2.71}}, {"line": "N 1s", "atom": "N2", "which_is": "N in C6H18N3Zr, bonded to 2 C and Zr, and to Ga of the surface", "atoms_like_it_with_itself": 1, "bond_lengths_ang": {"C": [1.46, 1.47], "Zr": [2.39], "surface Ga": [2.04]}, "height_over_the_clean_face's_outermost_heavy_atom_ang": 0.3, "binding_energy_eV": {"r²SCAN": 402.65, "HSE06": 402.72, "PBEsol": 402.79}, "shifts": [{"from": "free Zr(NMe2)4's N bonded to 2 C and Zr", "eV": {"r²SCAN": -0.2, "HSE06": -0.15, "PBEsol": -0.22}, "initial-state_part_in_r²SCAN_eV": 0.8, "final-state_part_in_r²SCAN_eV": -1.0}], "in_r²SCAN": {"bader_charge_without_and_with_the_hole_e": [-1.27, -1.21], "species'_gain_of_bader_electrons_with_the_hole": 0.26, "correction_for_the_hole's_images_already_included_eV": 2.64}}, {"line": "C 1s", "atom": "C3", "which_is": "C in C6H18N3Zr, bonded to 3 H and N", "atoms_like_it_with_itself": 6, "bond_lengths_ang": {"H": [1.09, 1.1, 1.1], "N": [1.44]}, "height_over_the_clean_face's_outermost_heavy_atom_ang": 3.1, "binding_energy_eV": {"r²SCAN": 290.15, "HSE06": 290.17, "PBEsol": 290.11}, "shifts": [{"from": "free Zr(NMe2)4's C bonded to 3 H and N (the mean of 8 such atoms, at 290.89 eV in r²SCAN, which lie from 290.81 to 290.98)", "eV": {"r²SCAN": -0.75, "HSE06": -0.75, "PBEsol": -0.76}, "initial-state_part_in_r²SCAN_eV": 0.06, "final-state_part_in_r²SCAN_eV": -0.81}], "in_r²SCAN": {"bader_charge_without_and_with_the_hole_e": [0.4, -0.75], "species'_gain_of_bader_electrons_with_the_hole": 0.16, "range_of_the_like_atoms'_initial-state_shifts_from_this_one_eV": [-0.3, 0.27], "correction_for_the_hole's_images_already_included_eV": 2.96}}, {"line": "N 1s", "atom": "N4", "which_is": "N in C6H18N3Zr, bonded to 2 C and Zr", "atoms_like_it_with_itself": 2, "bond_lengths_ang": {"C": [1.44, 1.45], "Zr": [2.07]}, "height_over_the_clean_face's_outermost_heavy_atom_ang": 1.7, "binding_energy_eV": {"r²SCAN": 402.09, "HSE06": 402.14, "PBEsol": 402.26}, "shifts": [{"from": "free Zr(NMe2)4's N bonded to 2 C and Zr", "eV": {"r²SCAN": -0.76, "HSE06": -0.74, "PBEsol": -0.75}, "initial-state_part_in_r²SCAN_eV": 0.06, "final-state_part_in_r²SCAN_eV": -0.82}], "in_r²SCAN": {"bader_charge_without_and_with_the_hole_e": [-1.29, -1.21], "species'_gain_of_bader_electrons_with_the_hole": 0.19, "range_of_the_like_atoms'_initial-state_shifts_from_this_one_eV": [0.0, 0.2], "correction_for_the_hole's_images_already_included_eV": 2.8}}, {"line": "O 1s", "atom": "O5", "which_is": "surface O bonded to H and 2 Ga, and to Zr of the species", "atoms_like_it_with_itself": 1, "bond_lengths_ang": {"H": [0.99], "Ga": [1.91, 1.97], "species Zr": [2.63]}, "hydrogen_bonds": ["donated to O, 1.69 Å from the H"], "height_over_the_clean_face's_outermost_heavy_atom_ang": -1.7, "binding_energy_eV": {"r²SCAN": 537.28, "HSE06": 537.31, "PBEsol": 537.19}, "shifts": [{"from": "the substrate's own line", "eV": {"r²SCAN": 1.54, "HSE06": 1.56, "PBEsol": 1.42}, "initial-state_part_in_r²SCAN_eV": 1.06, "final-state_part_in_r²SCAN_eV": 0.48}], "in_r²SCAN": {"bader_charge_without_and_with_the_hole_e": [-1.32, -0.85], "correction_for_the_hole's_images_already_included_eV": 2.46}}, {"line": "Ga 2p3/2", "atom": "Ga6", "which_is": "surface Ga bonded to 5 O, and to N of the species", "atoms_like_it_with_itself": 1, "bond_lengths_ang": {"O": [1.92, 1.97, 2.0, 2.1, 2.13], "species N": [2.04]}, "height_over_the_clean_face's_outermost_heavy_atom_ang": -1.7, "binding_energy_eV": {"r²SCAN": 1122.07, "HSE06": 1122.25, "PBEsol": 1121.81}, "shifts": [{"from": "the substrate's own line", "eV": {"r²SCAN": -0.42, "HSE06": -0.41, "PBEsol": -0.42}, "initial-state_part_in_r²SCAN_eV": -0.29, "final-state_part_in_r²SCAN_eV": -0.13}], "in_r²SCAN": {"bader_charge_without_and_with_the_hole_e": [1.91, 2.26], "correction_for_the_hole's_images_already_included_eV": 2.5}}, {"line": "O 1s", "atom": "O7", "which_is": "surface O bonded to H and Ga, and to Zr of the species", "atoms_like_it_with_itself": 1, "bond_lengths_ang": {"H": [0.96], "Ga": [2.13], "species Zr": [2.25]}, "hydrogen_bonds": ["accepted from O, 1.63 Å from the H"], "height_over_the_clean_face's_outermost_heavy_atom_ang": -0.6, "binding_energy_eV": {"r²SCAN": 536.34, "HSE06": 536.33, "PBEsol": 536.33}, "shifts": [{"from": "the substrate's own line", "eV": {"r²SCAN": 0.6, "HSE06": 0.58, "PBEsol": 0.56}, "initial-state_part_in_r²SCAN_eV": 0.0, "final-state_part_in_r²SCAN_eV": 0.6}], "in_r²SCAN": {"bader_charge_without_and_with_the_hole_e": [-1.28, -0.85], "correction_for_the_hole's_images_already_included_eV": 2.58}}, {"line": "O 1s", "atom": "O8", "which_is": "surface O bonded to H and Ga, and to Zr of the species", "atoms_like_it_with_itself": 1, "bond_lengths_ang": {"H": [0.96], "Ga": [1.87], "species Zr": [2.17]}, "height_over_the_clean_face's_outermost_heavy_atom_ang": -0.3, "binding_energy_eV": {"r²SCAN": 537.07, "HSE06": 537.09, "PBEsol": 537.0}, "shifts": [{"from": "the substrate's own line", "eV": {"r²SCAN": 1.33, "HSE06": 1.34, "PBEsol": 1.23}, "initial-state_part_in_r²SCAN_eV": 0.51, "final-state_part_in_r²SCAN_eV": 0.82}], "in_r²SCAN": {"bader_charge_without_and_with_the_hole_e": [-1.31, -0.81], "correction_for_the_hole's_images_already_included_eV": 2.58}}, {"line": "O 1s", "atom": "O9", "which_is": "surface O bonded to 2 Ga, and to Zr of the species", "atoms_like_it_with_itself": 1, "bond_lengths_ang": {"Ga": [1.82, 1.97], "species Zr": [2.18]}, "height_over_the_clean_face's_outermost_heavy_atom_ang": -1.6, "binding_energy_eV": {"r²SCAN": 535.02, "HSE06": 535.03, "PBEsol": 535.07}, "shifts": [{"from": "the substrate's own line", "eV": {"r²SCAN": -0.72, "HSE06": -0.72, "PBEsol": -0.7}, "initial-state_part_in_r²SCAN_eV": -0.56, "final-state_part_in_r²SCAN_eV": -0.16}], "in_r²SCAN": {"bader_charge_without_and_with_the_hole_e": [-1.31, -0.79], "correction_for_the_hole's_images_already_included_eV": 2.49}}], "agreement_of_the_functionals": {"shifts_whose_sign_they_agree_on": 9, "shifts_whose_sign_they_disagree_on": 0, "their_mean_span": "0.06 eV, or 8% of the shifts' mean size"}, "clean_face's_top_atoms'_binding_energies_in_r²SCAN_eV": ["O bonded to H and Ga, 0.2 Å deep: 536.30", "O bonded to H and Ga, 0.6 Å deep: 536.90", "Ga bonded to 4 O, 1.6 Å deep: 1122.52", "O bonded to H and 2 Ga, 1.7 Å deep: 536.92", "Ga bonded to 5 O, 1.9 Å deep: 1122.60", "Ga bonded to 6 O, 3.2 Å deep: 1122.49", "O bonded to 3 Ga, 1.9 Å deep: 535.66", "O bonded to 4 Ga, 3.3 Å deep: 535.92", "Ga bonded to 4 O, 3.4 Å deep: 1122.70"], "structure": {"about": "In Å, with z along the outward normal. The atoms with lines are numbered, and the rest of the species and the slab's nearest atoms follow.", "cell_ang": [[11.595, 0.0, 0.0], [-2.913, 11.854, 0.0], [0.0, 0.0, 26.0]], "atoms": ["Zr1 0.00 0.00 0.00", "N2 -1.68 -1.70 0.03", "C3 -1.17 0.58 2.90", "N4 -1.07 0.93 1.50", "O5 1.71 0.20 -1.99", "Ga6 -1.17 -1.92 -1.93", "O7 0.68 -1.95 -0.89", "O8 0.63 2.01 -0.54", "O9 -1.09 0.05 -1.89", "C -2.96 -1.12 0.43", "C -1.52 -2.91 0.84", "H -2.98 -0.96 1.52", "H -3.11 -0.15 -0.04", "H -3.80 -1.77 0.17", "H -0.65 -3.51 0.58", "H -2.38 -3.59 0.73", "H -1.45 -2.65 1.91", "C 2.83 -1.22 1.04", "N 1.70 -0.34 1.19", "C 2.06 0.69 2.16", "H 2.68 -1.95 0.24", "H 3.06 -1.76 1.96", "H 3.74 -0.63 0.80", "H 1.25 1.40 2.30", "H 2.29 0.25 3.14", "H 2.95 1.24 1.84", "C -1.97 2.01 1.16", "H -1.94 2.22 0.08", "H -3.02 1.77 1.41", "H -1.72 2.95 1.68", "H -0.50 -0.25 3.13", "H -0.90 1.42 3.55", "H -2.19 0.28 3.18", "H 0.50 2.82 -0.04", "H 0.60 -2.54 -0.13", "H 2.65 0.12 -1.71", "H 1.51 -3.13 -1.65", "Ga -1.34 1.01 -3.42", "Ga 1.38 2.12 -2.25", "Ga 1.56 -0.98 -3.49", "O -1.40 -3.82 -2.09", "H -6.22 -1.41 0.09", "O 0.00 -1.89 -3.55", "H -4.66 -0.44 -1.38", "O -2.58 -2.00 -3.49", "O -5.79 -1.73 -0.71", "O -4.15 0.02 -2.09", "H -3.63 -3.85 -1.20", "H 0.96 -7.48 -1.23", "O 1.66 -4.02 -2.06", "O 4.31 0.11 -2.01", "H -0.64 -6.07 -0.01", "H 4.90 0.60 -1.35", "O 0.23 -5.91 -0.41", "H -3.50 -6.00 0.05", "O 2.87 2.13 -3.57", "O 1.69 3.95 -2.17"]}, "run_times": ["the ground state of a slab in VASP, in PBEsol and then r²SCAN and then HSE06, with its answer to a field (195 atoms): 4,053 s on 16 vCPUs (Intel Xeon).", "a core hole of a slab in VASP, in PBEsol and then r²SCAN and then HSE06, 9 runs (195 atoms): 2,813 to 3,889 s each on 16 vCPUs (AMD EPYC, Intel Xeon)."]}